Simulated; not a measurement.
{"formula": "MgAmSi2O6", "space_group": "C2/c", "property": "relaxed structure and formation energy", "method": {"name": "r²SCAN", "program": "dft", "known_error": "On compounds of Pa to Cm in our tests, with or without rVV10, it missed over 50 measured formation enthalpies by 0.07 to 0.08 eV per atom and 147 volumes by 2.2% on average."}, "notes": ["DFT took every step of the relaxation. No distortion of lower symmetry was looked for, except any that an order of spins or orbitals brings, so the crystal may be unstable against one.", "The values with spin–orbit coupling rest on a further run, with no atom moved and the spins started along c. All the others leave it out. With Pa to Cm we haven't tested the coupling's effect on the formation energy against measurement, and it can differ much between functionals and between programs.", "The hull is built from a list of measured and predicted phases of these elements, in the same method. Most of those were relaxed by a learned potential and then loosely by DFT, which in a few left the potential's cell as it was.", "In our tests the cohesive energies of Th to Cm missed by up to 1 eV per atom.", "The density takes Am's mass number as 243.", "A label such as O1 counts that element's sites, in the structure's order.", "Our list of phases has no other structure of this formula, so none was compared.", "Nearly all the compounds of Am from which the hull is built are copies of like elements' compounds, so a missing competing phase is likelier than usual.", "A partly filled 5f shell has several states in r²SCAN, and a calculation can end in one that is up to 0.1 eV per atom above the lowest, with another gap and another ranking of the magnetic orders. In our tests against measurement, r²SCAN bound trivalent americium too weakly, by about 0.8 eV for each Am atom, and tetravalent by 0.4. So it can make americium divalent where it really isn't.", "The moments on americium are the spins alone, without the orbital moment. In trivalent americium, the usual kind, the orbital moment cancels the spin, so americium may really have no moment.", "Americium has no stable isotope, so this crystal is radioactive.", "Its gap is called direct or indirect in the zone of the magnetic cell, which is twice as large as the crystal's primitive cell and folds its bands. r²SCAN puts the filled 5f levels of americium too high and the empty ones too low, so the real gap may be much wider than r²SCAN's, as it was by 1.5 to 2 eV in our tests of three dioxides.", "Its band edges weren't searched for again with spin–orbit coupling, so its gap with that may be too wide. Its two gaps alone don't show whether spin–orbit coupling has inverted the bands.", "With spin–orbit coupling a gap in r²SCAN is usually too narrow, unless the bands are inverted, so it needn't be nearer the real one than the gap without.", "r²SCAN can choose the wrong magnetic order, or give one to a crystal that really has none."], "caution": "Some of these results are doubtful; see the notes after them.", "structure": {"cell": {"a": 9.877, "b": 9.21, "c": 5.312, "beta": 104.71}, "sites": [["Mg", "4e", 0, 0.0927, 0.25], ["Am", "4e", 0, 0.6934, 0.25], ["Si", "8f", 0.2191, 0.4087, 0.2887], ["O", "8f", 0.1133, 0.0792, 0.6346], ["O", "8f", 0.1456, 0.2551, 0.2125], ["O", "8f", 0.1576, 0.4861, 0.5224]], "relaxed_in": "r²SCAN", "before_relaxation": {"source": "a guess, made by putting other elements into another crystal's structure, with its cell estimated from like compounds, by learned potentials and a fit to DFT's volumes", "space_group": "C2/c", "cell": {"a": 9.866, "b": 9.116, "c": 5.296, "beta": 105.37}, "sites": [["Mg", "4e", 0, 0.0918, 0.25], ["Am", "4e", 0, 0.6948, 0.25], ["Si", "8f", 0.2176, 0.4083, 0.284], ["O", "8f", 0.1142, 0.0806, 0.6371], ["O", "8f", 0.1443, 0.2529, 0.2064], ["O", "8f", 0.1551, 0.4861, 0.516]]}}, "values": {"formation_energy_eV_per_atom": -3.048, "energy_above_hull_meV_per_atom": 28, "cohesive_energy_eV_per_atom": 6.09, "band_gap_eV": 0.63, "gap_is_direct": false, "least_direct_gap_eV": 0.65, "density_g_per_cm3": 5.96, "volume_Å3_per_atom": 11.68, "magnetic_order": "antiferromagnetic", "kind_of_order_is_decided_in_this_method": false, "net_moment_μB_per_formula_unit": 0.0, "formation_energy_with_spin_orbit_eV_per_atom": -3.025, "band_gap_with_spin_orbit_eV": 0.11, "dimensions_of_bonding": 3, "is_polar": false, "nearest_neighbours_Å": {"Si–O": 1.6, "Mg–O": 2.07, "Am–O": 2.52}, "neighbours": {"Mg": "6 O (2 at 2.07 and 4 at 2.12 Å) [MgO₆ octahedron, angles 82 to 99°]", "Am": "8 O at 2.52 to 2.75 Å", "Si": "4 O at 1.60 to 1.69 Å [SiO₄ tetrahedron, angles 105 to 120°]", "O1": "1 Si at 1.61 Å, 2 Mg at 2.07 and 2.12 Å and 1 Am at 2.52 Å", "O2": "1 Si at 1.60 Å, 1 Mg at 2.12 Å and 1 Am at 2.56 Å", "O3": "2 Si at 1.67 and 1.69 Å (138° apart) and 2 Am at 2.65 and 2.75 Å"}, "shortest_distances_of_other_pairs_Å": {"Si–Si": 3.14, "Mg–Mg": 3.16, "Mg–Si": 3.2, "Am–Si": 3.26, "Mg–Am": 3.31}, "lowest_mixture_of_other_formulas": [{"formula": "MgSiO3", "space_group": "P2_1/c", "share_of_atoms": 0.5, "formation_energy_eV_per_atom": -3.069, "structure_is_from": "the Materials Project"}, {"formula": "Am5Si3O13", "space_group": "P6_3/m", "share_of_atoms": 0.42, "formation_energy_eV_per_atom": -3.239, "structure_is_by_analogy": true}, {"formula": "SiO2", "space_group": "P3_221", "share_of_atoms": 0.06, "formation_energy_eV_per_atom": -3.021, "structure_is_from": "the Materials Project"}, {"formula": "Si", "share_of_atoms": 0.02}], "energy_above_that_mixture_meV_per_atom": 28}, "notes_on_the_results": {"notes": ["The lowest orders that were compared lie within 1 meV per magnetic atom of each other, so in this method the crystal would order only below about 10 K, if at all, unless other pairs of spins couple more strongly.", "Through its 6 O, Mg shares edges with 2 Mg and 3 Am, and corners with 6 Si. Through its 8 O, Am shares edges with 3 Mg, 2 Am and 4 Si, and corners with 4 Si. Through its 4 O, Si shares edges with 2 Am, and corners with 3 Mg, 2 Am and 2 Si (Si–O–Si 138°).", "The formation energy is relative to hcp Mg, distorted double hcp Am (antiferromagnetic in r²SCAN, unlike the real metal), diamond Si and O₂ molecules.", "The relaxed crystal is itself among the listed phases, one built by analogy with a form of CaMgSi₂O₆.", "The magnetic order is undecided, since the lowest states are too close to rank with confidence.", "The gap depends on the order: in r²SCAN and on the same k-points, another state, with a net moment of 7.0 μB per formula unit, has a gap that is 0.16 eV narrower."]}, "run_times": {"relaxation_and_ground_state": ["r²SCAN single point (20 atoms, 48 k-points, spin-polarised): 39 s on 4 vCPUs (Intel Xeon).", "r²SCAN single point, 16 runs (spin-polarised): from 17 s (20 atoms, 96 k-points, light settings) to 2.4 min (40 atoms, 90 k-points) on 16 vCPUs (Intel Xeon), summing to 9.7 min.", "r²SCAN relaxation (20 atoms, 90 k-points, spin-polarised, 8 steps): 2.4 min on 16 vCPUs (Intel Xeon).", "r²SCAN single point with band energies, 3 runs (40 atoms, spin-polarised): from 61 s (24 k-points, bands at 13 k-points) to 3.5 min (90 k-points, bands at 102 k-points) on 16 vCPUs (Intel Xeon), summing to 6.2 min.", "r²SCAN+SOC single point with band energies (40 atoms, 24 k-points, bands at 13 k-points): 7.7 min on 16 vCPUs (Intel Xeon).", "Together these used 7.0 vCPU-hours."]}}